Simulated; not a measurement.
{"formula": "Ca6SbAs3", "space_group": "Cmc2_1", "property": "band gap", "method": {"name": "HSE06, without phonons or spin–orbit coupling, but for the values that name the coupling", "program": "dft", "known_error": "In our tests on 150 semiconductors to which it gave 1 to 4 eV, HSE06 missed the measured gap by 0.3 eV on average, and was up to about 1 eV too narrow in ionic ones."}, "notes": ["HSE06's band edges were sought on its k-mesh, at points where the ground state's bands lie at or near their edges, and where its own levels pointed to a narrower gap. So a place that symmetry doesn't fix is usually taken from those bands, and is only rough.", "The change that spin–orbit coupling makes to the gap is from HSE06 made self-consistent with it.", "In our tests on 16 gaps under 4 eV, HSE06 with the coupling was 0.2 eV narrower than measured on average, and it can be 1 eV narrower in an ionic crystal.", "Coordinates of k are in the reciprocal axes of the conventional cell."], "values": {"band_gap_eV": 1.3, "gap_type": "indirect", "valence_top_at": "near k = (0, 0, 0.36)", "conduction_bottom_at": "Γ", "least_direct_gap_eV": 1.38, "least_direct_gap_at": "Γ", "band_gap_with_spin_orbit_eV": 1.25, "least_direct_gap_with_spin_orbit_eV": 1.3}, "structure": {"cell": {"a": 11.137, "b": 14.524, "c": 7.53}, "sites": [["Ca", "4a", 0, 0.0139, 0], ["Ca", "4a", 0, 0.2181, 0.3364], ["Ca", "8b", 0.1659, 0.4769, 0.4245], ["Ca", "8b", 0.1786, 0.2726, 0.9651], ["Sb", "4a", 0, 0.1726, 0.7197], ["As", "4a", 0, 0.3989, 0.152], ["As", "8b", 0.1963, 0.1077, 0.2127]], "relaxed_in": "r²SCAN+rVV10", "starting_structure": "a calculated one from the Alexandria database"}, "ground_state": {"method": "r²SCAN+rVV10", "program": "dft", "energy_above_hull_meV_per_atom": 86, "band_gap_eV": 1.14, "band_gap_with_spin_orbit_eV": 1.1, "magnetic_order": "none"}, "notes_on_the_results": {"notes": ["At their nearest, the two edges' k-points lie 0.30 Å⁻¹ apart."]}, "run_times": {"this_property": ["HSE06 single point with band energies (20 atoms, 36 k-points, bands at 7 k-points): 63 s on 32 vCPUs (AMD EPYC).", "HSE06 single point with band energies (20 atoms, 8 k-points, bands at 1 k-point): 23 s on 16 vCPUs (AMD EPYC).", "HSE06+SOC single point with band energies (20 atoms, 8 k-points, bands at 1 k-point): 75 s on 32 vCPUs (AMD EPYC).", "Together these used 80 vCPU-minutes."]}}